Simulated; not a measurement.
{"formula": "NaCeP2Se6", "space_group": "P2_1/c", "property": "relaxed structure and ground state", "method": {"name": "SCAN", "program": "VASP 6.6.1", "in_general": "The crystal is relaxed with density functional theory in VASP, a plane-wave PAW code, using SCAN, a meta-GGA functional, with spin. DFT starts from a learned potential's guess (PET-MAD or PET-OMat) where that lies near the starting structure, and from the starting structure too where the guess goes far. A few collinear magnetic orders are tried wherever a moment survives, and the relaxation keeps the starting symmetry unless such an order lowers it. All this is at 0 K, for perfectly ordered crystals, without zero-point energy, spin–orbit coupling, a Hubbard U or long-range dispersion forces. VASP gives the energies, forces and stresses, and our own optimiser moves the atoms and the cell, with the stress corrected for the finite cutoff."}, "notes": ["Ce's 4f electrons are in the valence. Functionals often place such levels poorly, and we haven't tested SCAN on them."], "structure": {"cell": {"a": 12.24, "b": 7.702, "c": 11.776, "beta": 111.94}, "sites": [["Na", "4e", 0.1423, 0.11, 0.3744], ["Ce", "4e", 0.3433, 0.6062, 0.5865], ["P", "4e", 0.1941, 0.6129, 0.2458], ["P", "4e", 0.3194, 0.0965, 0.7459], ["Se", "4e", 0.0871, 0.5023, 0.3382], ["Se", "4e", 0.1153, 0.7033, 0.0572], ["Se", "4e", 0.2071, 0.2086, 0.1242], ["Se", "4e", 0.3086, 0.6797, 0.8526], ["Se", "4e", 0.4059, 0.1929, 0.934], ["Se", "4e", 0.4489, 0.5295, 0.1831]], "relaxed_in": "SCAN", "starting_structure": "a measured one from the Crystallography Open Database", "before_relaxation": {"space_group": "P2_1/c", "cell": {"a": 12.142, "b": 7.698, "c": 11.74, "beta": 111.55}, "sites": [["Na", "4e", 0.1402, 0.1071, 0.3767], ["Ce", "4e", 0.3431, 0.6059, 0.5885], ["P", "4e", 0.1934, 0.6123, 0.249], ["P", "4e", 0.3186, 0.0991, 0.7478], ["Se", "4e", 0.0863, 0.5017, 0.3432], ["Se", "4e", 0.1132, 0.7015, 0.0594], ["Se", "4e", 0.2031, 0.2074, 0.1269], ["Se", "4e", 0.3101, 0.6794, 0.8541], ["Se", "4e", 0.4062, 0.1951, 0.9365], ["Se", "4e", 0.4485, 0.5257, 0.182]]}}, "values": {"volume_Å3_per_atom": 25.74, "density_g_per_cm3": 4.51, "formation_energy_eV_per_atom": -0.89, "band_gap_eV": 0.76, "least_direct_gap_eV": 0.76, "magnetic_order": "antiferromagnetic", "net_spin_moment_μB_per_formula_unit": 0.0, "largest_atomic_spin_moment_μB": 1.01}, "measured": ["Measured at an unlisted temperature: a = 12.142 Å, b = 7.698 Å, c = 11.740 Å and β = 111.55° (Aitken et al., Inorganic Chemistry, 2001; COD 4317421). The relaxed volume is 0.9% larger. In the measured cell, the relaxed fractional coordinates put every atom within 0.07 Å of its measured place."], "notes_on_the_results": {"notes": ["Relaxed NaCeP₂Se₆: space group P2_1/c, 40 atoms in the primitive cell, 25.74 Å³ per atom, 4.51 g/cm³", "Neighbours: Na has 8 Se at 3.08 to 3.61 Å [1 more Se at 4.27 Å]. Ce has 9 Se at 3.06 to 3.49 Å. P1 and P2 have 3 Se at 2.16 to 2.21 Å and 1 P at 2.23 Å. Se1 has 1 P at 2.16 Å, 2 Na at 3.09 and 3.10 Å and 1 Ce at 3.49 Å. Se2 and Se3 have 1 P at 2.17 to 2.18 Å, 1 Ce at 3.06 to 3.07 Å and 2 Na at 3.08 to 3.61 Å. Se4 and Se5 have 1 P at 2.19 to 2.20 Å, 1 Na at 3.10 to 3.39 Å and 2 Ce at 3.10 to 3.36 Å. Se6 has 1 P at 2.21 Å and 2 Ce at 3.12 Å. The shortest Ce–P distance is 3.74 Å and Na–P 3.81 Å.", "Formation energy: −0.890 eV per atom, from bcc Na (space group Im-3m), fcc Ce (space group Fm-3m), black P (space group Cmce; measured enthalpies usually start from red P or else from white P, which lies higher) and trigonal Se (space group P3_121).", "Magnetism: undecided, since the lowest states are too close to rank with confidence. One has a net moment of 1.0 μB per formula unit, and the results here are for another, which is antiferromagnetic, with no net moment. Spins are parallel out to 5.23 Å, and opposed in all of the Ce–Ce pairs at 5.77 Å and in all at 6.29 Å. The spins form (001) layers 1.9 to 3.6 Å apart, two up and two down. The pairs that Se bridges at over 140° are Ce–Se–Ce at 6.29 Å (153°), all opposed. The moments within atomic spheres, whose radii are about 0.4 of each atom's shortest bond and so grow with it, are Ce ±1.01 μB.", "This is the lowest state found from seven collinear starts. On the structure relaxed from parallel spins, rougher runs with fewer k-points give the states these energies in meV per Ce, by the share of Ce–Ce pairs that are opposed: this order (none at 5.23 Å, all at 5.77 Å, all at 6.29 Å and none at 8.04 Å), −0.6; none at 5.23 Å, none at 5.77 Å, none at 6.29 Å and all at 8.04 Å, −0.4; none at 5.23 Å, all at 5.77 Å, all at 6.29 Å and all at 8.04 Å, −0.3; parallel, 0. With the full k-points, and relaxed only where that promised a gain, this state lies 0.2 meV per Ce below parallel spins. Relaxing this order promised next to no gain, so its structure is the one to which the parallel start relaxed. The list leaves out further states, from 0.0 up.", "Band gap (SCAN): 0.76 eV, direct, at the zone-boundary point k = (0, 0, 0.5). The conduction bands are as low at the zone-boundary point k = (0, 0.5, 0), to within 0.01 eV. Here k is in the reciprocal axes of the conventional cell."]}, "run_times": {"this_calculation": ["The learned potential PET-MAD, first guess at the structure, which DFT may not use (40 atoms): 13 s on 4 vCPUs (Intel Xeon).", "VASP, SCAN single point, 11 runs: from 14 min (40 atoms, 12 k-points, light settings) to 65 min (80 atoms, 6 k-points, spin-polarised, light settings) on 16 vCPUs, summing to 6.2 h.", "VASP, SCAN single point (40 atoms, 24 k-points, spin-polarised): 38 min on 32 vCPUs (AMD EPYC).", "The learned potential PET-OMat, finite-difference Hessian to precondition DFT's relaxation (40 atoms): 16 s on 4 vCPUs (AMD EPYC).", "VASP, SCAN relaxation (40 atoms, 12 k-points, spin-polarised, 5 steps): 95 min on 32 vCPUs (AMD EPYC).", "VASP, SCAN single point with band energies (40 atoms, 24 k-points, bands at 171 k-points, spin-polarised): 2.7 h on 32 vCPUs (AMD EPYC).", "Together these used 256 vCPU-hours."]}}